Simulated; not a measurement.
{"material": "amorphous Ge₀.₆Si₀.₄O₂ on InGaP₂", "family": "amorphous insulators on silicon, germanium and other cubic channels", "design": {"channel": "InGaP2", "host": "Ge", "guest": "Si", "share": 0.4, "nitrogen": 0}, "what": "one periodic stack of amorphous Ge₀.₆Si₀.₄O₂ and InGaP₂(001), with two interfaces", "formula": "Ga24In24Ge30O112P40Si20", "method": "A stack is periodic, with two abrupt interfaces on InGaP₂(001), and has no native oxide, interlayer, hydrogen or fixed charge. Both of the channel's faces end in Ga and In. The insulator has just enough extra anions to take the electrons of the faces' cut bonds. The channel is an unstrained, ordered cell of eight atoms, and not a random alloy. The insulator was melted and quenched between the faces by the learned potential PET-MAD, with every mass set to 25 u, under restraints that keep the channel whole, its back bonds free of anions, the anions apart and the film unpolarised. Then r²SCAN relaxed it for up to about eight steps at one k-point, with the channel's inner planes held, and lined up the two sides by the potentials at their atoms. The insulator's edges are medians over 6 cells of the glass alone, which PET-MAD quenched and r²SCAN relaxed. They are from PBE0 with 1/ε∞ of exact exchange, in one snapshot of PET-MAD's zero-point and 300 K vibrations. The channel's edges are HSE06's at r²SCAN's lattice, with the valence edge raised as spin–orbit coupling raises r²SCAN's. The code is our DFT code, but for the channel's lattice and spin–orbit shift and the glass's ε∞, which are VASP's.", "check_against_measurements": {"summary": "This method failed its check, against internal photoemission from one group on 12 channels and photoemission from seven groups on silicon. Between channels, a change in the insulator's conduction edge over the channel's valence edge was 0.68 eV off (root mean square), where 0.5 was allowed and predicting no change gives 0.70. A change of insulator was 0.69 eV off for electrons, against 0.64, and 0.87 for holes, against 0.92. Without silica, both were about twice as far off as predicting no change. Against internal photoemission, the conduction edges of insulators other than silica lay 0.5 eV too low on silicon, on average, and 0.5 eV too high on germanium. Barriers for holes were 0.7 eV too high on average, and Al₂O₃'s and HfO₂'s on silicon 0.9 to 2.3 eV too high. Nine of the alloy channels weren't compared, SiGe among them. The channel's gap, which the barrier for electrons subtracts, is unchecked, as are the density, the permittivity and the bonds.", "properties": {}}, "caveats": ["The potential feels no long-range field, and it sets where the ions near the interface end up, and so the interface's dipole. Melting eight pairs again in r²SCAN moved their mean barriers by up to 0.7 eV, and the standard errors leave that out.", "A stack has a gap if r²SCAN gives it over 0.3 eV at its one k-point. The others are averaged in, and the mean is unsound if they are the majority.", "By our own rule, a cell is partly crystallised if its cations' strongest Bragg peak is over half a perfect crystal's. Glassy ones have 0.15 to 0.4 of it, and some lie between.", "The hybrid's gaps of these glasses can miss those of real films by about 2 eV either way. Silica's is 9.9 eV against a measured 8.9 (Afanas'ev and Stesmans, 2000)."], "this_stack": {"electron_barrier_ev": 2.108, "hole_barrier_ev": 3.952, "r2scan_gap_at_one_k_point_ev": 0.122}, "mean_of_all_stacks": {"electron_barrier_ev": 2.115, "hole_barrier_ev": 3.945, "percent_with_a_gap": 50.0}, "partly_crystallised": false, "strongest_bragg_peak_of_the_cations": 0.231, "mean_atom_of_the_channel_faces": {"bonds_to_insulator_anions": 2.375, "bonds_to_insulator_cations": 0.125, "bonds_along_the_face": 0.0, "share_with_under_four_bonds": 0.062}, "largest_force_left_ev_angstrom": 1.056, "quench_ps": 13.8, "structure_from_learned_potential": {"lattice_angstrom": [[11.355, 0.0, 0.0], [0.0, 11.355, 0.0], [0.0, 0.0, 34.632]], "sites_fractional": [["Ga", 0.0291, 0.012, 0.4039], ["In", 0.2474, 0.2157, 0.406], ["Ga", 0.9874, 0.4941, 0.4109], ["In", 0.2207, 0.6902, 0.4227], ["Ga", 0.4978, 0.0351, 0.4132], ["In", 0.7603, 0.2875, 0.4085], ["Ga", 0.4871, 0.5247, 0.4163], ["In", 0.7374, 0.7359, 0.4137], ["P", 0.117, 0.3699, 0.371], ["P", 0.3906, 0.1221, 0.3611], ["P", 0.1203, 0.8547, 0.3708], ["P", 0.3751, 0.6313, 0.3707], ["P", 0.6038, 0.3865, 0.3684], ["P", 0.8868, 0.131, 0.3699], ["P", 0.6052, 0.871, 0.373], ["P", 0.8805, 0.6276, 0.3684], ["Ga", 0.003, 0.2489, 0.3289], ["In", 0.2432, 0.989, 0.3283], ["Ga", 0.9966, 0.7507, 0.3285], ["In", 0.2487, 0.4964, 0.3296], ["Ga", 0.5066, 0.2559, 0.3267], ["In", 0.7463, 0.9987, 0.3324], ["Ga", 0.4995, 0.7503, 0.3296], ["In", 0.748, 0.5003, 0.3284], ["P", 0.1144, 0.125, 0.2869], ["P", 0.3856, 0.375, 0.2869], ["P", 0.1144, 0.625, 0.2869], ["P", 0.3856, 0.875, 0.2869], ["P", 0.6144, 0.125, 0.2869], ["P", 0.8856, 0.375, 0.2869], ["P", 0.6144, 0.625, 0.2869], ["P", 0.8856, 0.875, 0.2869], ["Ga", 0.0, 0.0, 0.2459], ["In", 0.25, 0.25, 0.2459], ["Ga", 0.0, 0.5, 0.2459], ["In", 0.25, 0.75, 0.2459], ["Ga", 0.5, 0.0, 0.2459], ["In", 0.75, 0.25, 0.2459], ["Ga", 0.5, 0.5, 0.2459], ["In", 0.75, 0.75, 0.2459], ["P", 0.1144, 0.375, 0.2049], ["P", 0.3856, 0.125, 0.2049], ["P", 0.1144, 0.875, 0.2049], ["P", 0.3856, 0.625, 0.2049], ["P", 0.6144, 0.375, 0.2049], ["P", 0.8856, 0.125, 0.2049], ["P", 0.6144, 0.875, 0.2049], ["P", 0.8856, 0.625, 0.2049], ["Ga", 0.0, 0.25, 0.1639], ["In", 0.25, 0.0, 0.1639], ["Ga", 0.0, 0.75, 0.1639], ["In", 0.25, 0.5, 0.1639], ["Ga", 0.5, 0.25, 0.1639], ["In", 0.75, 0.0, 0.1639], ["Ga", 0.5, 0.75, 0.1639], ["In", 0.75, 0.5, 0.1639], ["P", 0.1144, 0.125, 0.123], ["P", 0.3856, 0.375, 0.123], ["P", 0.1144, 0.625, 0.123], ["P", 0.3856, 0.875, 0.123], ["P", 0.6144, 0.125, 0.123], ["P", 0.8856, 0.375, 0.123], ["P", 0.6144, 0.625, 0.123], ["P", 0.8856, 0.875, 0.123], ["Ga", 0.0067, 0.9992, 0.0828], ["In", 0.262, 0.2436, 0.0789], ["Ga", 0.0024, 0.5036, 0.0787], ["In", 0.247, 0.7525, 0.079], ["Ga", 0.5008, 0.9992, 0.0844], ["In", 0.7535, 0.2522, 0.081], ["Ga", 0.5063, 0.4873, 0.0823], ["In", 0.7657, 0.7336, 0.0817], ["P", 0.1393, 0.3957, 0.0422], ["P", 0.4014, 0.1126, 0.0411], ["P", 0.1265, 0.8964, 0.0394], ["P", 0.3905, 0.6132, 0.0457], ["P", 0.612, 0.3625, 0.0381], ["P", 0.9074, 0.1366, 0.0425], ["P", 0.6296, 0.8759, 0.0497], ["P", 0.8854, 0.623, 0.0314], ["Ga", 0.0593, 0.2436, 0.0042], ["In", 0.3035, 0.9784, 0.9879], ["Ga", 0.9923, 0.7947, 0.0002], ["In", 0.2881, 0.5064, 0.9915], ["Ga", 0.5181, 0.2265, 0.9857], ["In", 0.7583, 0.0071, 0.0112], ["Ga", 0.5091, 0.749, 0.0143], ["In", 0.7263, 0.4825, 0.9894], ["Ge", 0.6901, 0.066, 0.4554], ["O", 0.5803, 0.7011, 0.7623], ["Si", 0.4973, 0.6281, 0.7329], ["Si", 0.3695, 0.1712, 0.7359], ["O", 0.7723, 0.0007, 0.9103], ["Ge", 0.0566, 0.7948, 0.9131], ["O", 0.5107, 0.5737, 0.5186], ["O", 0.4353, 0.8992, 0.648], ["Si", 0.8914, 0.8959, 0.4775], ["Ge", 0.0886, 0.7851, 0.6234], ["O", 0.3893, 0.822, 0.9927], ["Ge", 0.5922, 0.3369, 0.585], ["Ge", 0.6324, 0.9992, 0.9317], ["O", 0.8934, 0.9087, 0.5244], ["Ge", 0.6165, 0.7169, 0.9372], ["O", 0.1229, 0.1117, 0.4276], ["O", 0.107, 0.8892, 0.6603], ["O", 0.7231, 0.6756, 0.5602], ["O", 0.4637, 0.4463, 0.6633], ["O", 0.3179, 0.7124, 0.5283], ["Ge", 0.4714, 0.7477, 0.6497], ["O", 0.7558, 0.7215, 0.7127], ["O", 0.4432, 0.704, 0.5917], ["O", 0.0893, 0.2932, 0.7984], ["Si", 0.3346, 0.1148, 0.4893], ["O", 0.2642, 0.5048, 0.6187], ["Ge", 0.9967, 0.4163, 0.699], ["O", 0.3552, 0.9095, 0.5751], ["Si", 0.3278, 0.238, 0.8763], ["Ge", 0.6896, 0.2181, 0.6638], ["O", 0.9817, 0.7479, 0.7134], ["O", 0.7331, 0.4993, 0.509], ["O", 0.3214, 0.7042, 0.6631], ["O", 0.6185, 0.7652, 0.6272], ["O", 0.9831, 0.8385, 0.5916], ["O", 0.3224, 0.0981, 0.8692], ["O", 0.5702, 0.9737, 0.4612], ["O", 0.1578, 0.7744, 0.8776], ["O", 0.2518, 0.2701, 0.9151], ["O", 0.5914, 0.1028, 0.6743], ["Si", 0.5189, 0.3882, 0.7024], ["Ge", 0.5991, 0.0439, 0.7214], ["O", 0.8858, 0.9194, 0.9746], ["Ge", 0.2171, 0.5954, 0.6568], ["O", 0.1368, 0.8989, 0.7427], ["O", 0.9849, 0.2887, 0.5951], ["O", 0.999, 0.9391, 0.9088], ["O", 0.6393, 0.0955, 0.9726], ["O", 0.8966, 0.5357, 0.7019], ["Si", 0.4216, 0.9821, 0.6105], ["O", 0.3445, 0.6315, 0.8567], ["Ge", 0.035, 0.8888, 0.7051], ["Ge", 0.9433, 0.3569, 0.5519], ["Si", 0.7145, 0.2146, 0.5191], ["O", 0.2428, 0.8247, 0.4609], ["Ge", 0.9618, 0.3268, 0.771], ["O", 0.1836, 0.1568, 0.9819], ["O", 0.6799, 0.2494, 0.6148], ["O", 0.0746, 0.6471, 0.6455], ["O", 0.2089, 0.7473, 0.5948], ["O", 0.9422, 0.185, 0.748], ["O", 0.5173, 0.0192, 0.9014], ["O", 0.8483, 0.3315, 0.8072], ["O", 0.2103, 0.2393, 0.5698], ["O", 0.4315, 0.2864, 0.7172], ["O", 0.3887, 0.8804, 0.8639], ["O", 0.7111, 0.2162, 0.4718], ["Ge", 0.5546, 0.0044, 0.5401], ["Ge", 0.2365, 0.5595, 0.7489], ["Ge", 0.125, 0.7939, 0.78], ["O", 0.7566, 0.8488, 0.7771], ["Si", 0.8771, 0.6575, 0.7244], ["Si", 0.6741, 0.7926, 0.7432], ["O", 0.2766, 0.3124, 0.8405], ["O", 0.7315, 0.6463, 0.9142], ["O", 0.6885, 0.0727, 0.526], ["O", 0.0866, 0.5846, 0.4376], ["O", 0.0613, 0.3651, 0.5196], ["Ge", 0.4066, 0.5926, 0.9015], ["O", 0.3614, 0.6453, 0.7453], ["O", 0.9344, 0.2932, 0.8839], ["O", 0.6069, 0.6404, 0.9817], ["O", 0.0293, 0.0549, 0.5648], ["Ge", 0.9175, 0.2936, 0.934], ["O", 0.8506, 0.5189, 0.8619], ["O", 0.5776, 0.3421, 0.9518], ["Ge", 0.8302, 0.3679, 0.8555], ["O", 0.5383, 0.4158, 0.4542], ["O", 0.6555, 0.4761, 0.5847], ["O", 0.6129, 0.623, 0.4411], ["O", 0.8292, 0.7803, 0.4624], ["O", 0.8044, 0.3905, 0.9456], ["O", 0.5297, 0.5039, 0.8924], ["Ge", 0.3597, 0.3913, 0.6308], ["Si", 0.2864, 0.2306, 0.9586], ["O", 0.5428, 0.028, 0.5903], ["O", 0.284, 0.4669, 0.5319], ["O", 0.8818, 0.4934, 0.5638], ["O", 0.2242, 0.0286, 0.4961], ["O", 0.5309, 0.4893, 0.7346], ["O", 0.0289, 0.9173, 0.4618], ["Si", 0.376, 0.9885, 0.8942], ["O", 0.2944, 0.206, 0.7733], ["Si", 0.3258, 0.7695, 0.5704], ["O", 0.0925, 0.764, 0.9606], ["Ge", 0.2524, 0.1488, 0.6573], ["Ge", 0.6071, 0.5242, 0.4818], ["O", 0.8328, 0.1843, 0.6781], ["O", 0.6056, 0.286, 0.5378], ["O", 0.9966, 0.8232, 0.8065], ["Si", 0.1595, 0.9062, 0.4854], ["O", 0.8727, 0.635, 0.7714], ["Ge", 0.8575, 0.7588, 0.8017], ["O", 0.1122, 0.1225, 0.6384], ["O", 0.7325, 0.0936, 0.7403], ["O", 0.5786, 0.8507, 0.5393], ["Si", 0.8973, 0.0013, 0.934], ["Si", 0.8598, 0.1134, 0.7192], ["O", 0.4749, 0.0819, 0.7479], ["Ge", 0.2881, 0.7743, 0.852], ["O", 0.9209, 0.9896, 0.7066], ["O", 0.2912, 0.956, 0.9293], ["O", 0.6476, 0.1175, 0.409], ["O", 0.8331, 0.012, 0.4569], ["O", 0.3495, 0.0964, 0.6231], ["O", 0.4644, 0.2698, 0.8817], ["O", 0.9505, 0.6883, 0.9028], ["O", 0.8698, 0.4086, 0.4317], ["O", 0.7975, 0.7368, 0.8469], ["O", 0.3033, 0.5508, 0.935], ["O", 0.1238, 0.6415, 0.7691], ["Ge", 0.3591, 0.5782, 0.5064], ["O", 0.4019, 0.1437, 0.9576], ["O", 0.3802, 0.117, 0.4447], ["Si", 0.8338, 0.6458, 0.8813], ["O", 0.1861, 0.5187, 0.7014], ["O", 0.2648, 0.4335, 0.7748], ["O", 0.6911, 0.3237, 0.8716], ["O", 0.0329, 0.3385, 0.9628], ["O", 0.2846, 0.2506, 0.4934], ["O", 0.3516, 0.5798, 0.4561], ["O", 0.2644, 0.3008, 0.6558], ["O", 0.2814, 0.1079, 0.7044], ["O", 0.4409, 0.3353, 0.5925], ["O", 0.6487, 0.3386, 0.6923], ["Ge", 0.6, 0.7508, 0.5777], ["Ge", 0.2109, 0.3324, 0.5286], ["Si", 0.2289, 0.3114, 0.7968], ["O", 0.438, 0.0835, 0.52], ["O", 0.1152, 0.8635, 0.5284], ["Si", 0.7477, 0.5365, 0.5544], ["O", 0.6406, 0.8599, 0.9546], ["O", 0.9171, 0.1377, 0.9471], ["O", 0.4827, 0.723, 0.9144], ["O", 0.254, 0.8146, 0.8049], ["Ge", 0.5719, 0.3586, 0.9013], ["O", 0.8392, 0.2583, 0.5341], ["Ge", 0.0854, 0.1725, 0.5914], ["O", 0.3412, 0.335, 0.9851], ["O", 0.6021, 0.8929, 0.7204], ["O", 0.5286, 0.6783, 0.6905], ["Si", 0.0063, 0.918, 0.5531]]}, "structure_after_r2scan": {"lattice_angstrom": [[11.355, 0.0, 0.0], [0.0, 11.355, 0.0], [0.0, 0.0, 34.632]], "sites_fractional": [["Ga", 0.0191, 0.0125, 0.4046], ["In", 0.2405, 0.2199, 0.4067], ["Ga", 0.9775, 0.4917, 0.4116], ["In", 0.2084, 0.6932, 0.4212], ["Ga", 0.4791, 0.0428, 0.4129], ["In", 0.7489, 0.2831, 0.4094], ["Ga", 0.4691, 0.5263, 0.4167], ["In", 0.7241, 0.7295, 0.4145], ["P", 0.1123, 0.3708, 0.3709], ["P", 0.3803, 0.123, 0.3596], ["P", 0.1105, 0.8555, 0.3704], ["P", 0.369, 0.6335, 0.3693], ["P", 0.597, 0.3866, 0.3684], ["P", 0.8792, 0.1295, 0.3698], ["P", 0.6022, 0.8687, 0.372], ["P", 0.8718, 0.6268, 0.3684], ["Ga", 0.999, 0.2466, 0.3293], ["In", 0.237, 0.9843, 0.3278], ["Ga", 0.9922, 0.7461, 0.3282], ["In", 0.2457, 0.4946, 0.3291], ["Ga", 0.5047, 0.2543, 0.3267], ["In", 0.7435, 0.995, 0.3318], ["Ga", 0.4984, 0.7488, 0.329], ["In", 0.744, 0.4961, 0.3283], ["P", 0.1144, 0.125, 0.2869], ["P", 0.3856, 0.375, 0.2869], ["P", 0.1144, 0.625, 0.2869], ["P", 0.3856, 0.875, 0.2869], ["P", 0.6144, 0.125, 0.2869], ["P", 0.8856, 0.375, 0.2869], ["P", 0.6144, 0.625, 0.2869], ["P", 0.8856, 0.875, 0.2869], ["Ga", 0.0, 0.0, 0.2459], ["In", 0.25, 0.25, 0.2459], ["Ga", 0.0, 0.5, 0.2459], ["In", 0.25, 0.75, 0.2459], ["Ga", 0.5, 0.0, 0.2459], ["In", 0.75, 0.25, 0.2459], ["Ga", 0.5, 0.5, 0.2459], ["In", 0.75, 0.75, 0.2459], ["P", 0.1144, 0.375, 0.2049], ["P", 0.3856, 0.125, 0.2049], ["P", 0.1144, 0.875, 0.2049], ["P", 0.3856, 0.625, 0.2049], ["P", 0.6144, 0.375, 0.2049], ["P", 0.8856, 0.125, 0.2049], ["P", 0.6144, 0.875, 0.2049], ["P", 0.8856, 0.625, 0.2049], ["Ga", 0.0, 0.25, 0.1639], ["In", 0.25, 0.0, 0.1639], ["Ga", 0.0, 0.75, 0.1639], ["In", 0.25, 0.5, 0.1639], ["Ga", 0.5, 0.25, 0.1639], ["In", 0.75, 0.0, 0.1639], ["Ga", 0.5, 0.75, 0.1639], ["In", 0.75, 0.5, 0.1639], ["P", 0.1144, 0.125, 0.123], ["P", 0.3856, 0.375, 0.123], ["P", 0.1144, 0.625, 0.123], ["P", 0.3856, 0.875, 0.123], ["P", 0.6144, 0.125, 0.123], ["P", 0.8856, 0.375, 0.123], ["P", 0.6144, 0.625, 0.123], ["P", 0.8856, 0.875, 0.123], ["Ga", 1.0, 0.0021, 0.0827], ["In", 0.2546, 0.2522, 0.0803], ["Ga", 0.9983, 0.5034, 0.0803], ["In", 0.2458, 0.7518, 0.0785], ["Ga", 0.5054, 0.9983, 0.0833], ["In", 0.7501, 0.2535, 0.0837], ["Ga", 0.4962, 0.4999, 0.0829], ["In", 0.7636, 0.7346, 0.0823], ["P", 0.1223, 0.3861, 0.0416], ["P", 0.4347, 0.1566, 0.0428], ["P", 0.1069, 0.8855, 0.0388], ["P", 0.3815, 0.6159, 0.0401], ["P", 0.5938, 0.3555, 0.0451], ["P", 0.8934, 0.1351, 0.0429], ["P", 0.6264, 0.8723, 0.0484], ["P", 0.8766, 0.6135, 0.032], ["Ga", 0.0354, 0.235, 0.0047], ["In", 0.2364, 0.9484, 0.9792], ["Ga", 0.9707, 0.7859, 0.9986], ["In", 0.2628, 0.4842, 0.9933], ["Ga", 0.4885, 0.1775, 0.9769], ["In", 0.7479, 0.0086, 0.0096], ["Ga", 0.4914, 0.7699, 0.011], ["In", 0.7164, 0.4735, 0.9938], ["Ge", 0.6688, 0.0641, 0.4548], ["O", 0.5435, 0.6935, 0.7616], ["Si", 0.4633, 0.6171, 0.7322], ["Si", 0.3444, 0.1553, 0.7361], ["O", 0.7405, 0.9689, 0.9092], ["Ge", 0.0268, 0.7899, 0.9111], ["O", 0.4862, 0.5697, 0.5176], ["O", 0.4072, 0.8873, 0.6465], ["Si", 0.8751, 0.8969, 0.4751], ["Ge", 0.0602, 0.771, 0.6192], ["O", 0.3839, 0.8846, 0.0051], ["Ge", 0.5692, 0.3249, 0.5867], ["Ge", 0.602, 0.9593, 0.931], ["O", 0.8759, 0.9154, 0.5214], ["Ge", 0.5847, 0.6773, 0.9353], ["O", 0.1132, 0.1165, 0.4259], ["O", 0.0711, 0.8752, 0.6563], ["O", 0.6941, 0.6639, 0.5584], ["O", 0.4404, 0.4297, 0.6635], ["O", 0.2908, 0.7119, 0.5237], ["Ge", 0.441, 0.7358, 0.6486], ["O", 0.7191, 0.6987, 0.7115], ["O", 0.4124, 0.6914, 0.587], ["O", 0.0606, 0.2828, 0.8001], ["Si", 0.3171, 0.118, 0.4899], ["O", 0.2396, 0.4875, 0.6174], ["Ge", 0.9582, 0.3924, 0.6982], ["O", 0.3291, 0.9014, 0.5733], ["Si", 0.3031, 0.212, 0.8737], ["Ge", 0.6654, 0.2084, 0.6663], ["O", 0.9439, 0.732, 0.7086], ["O", 0.7069, 0.483, 0.5095], ["O", 0.2903, 0.6925, 0.6593], ["O", 0.585, 0.7468, 0.625], ["O", 0.9584, 0.8281, 0.5867], ["O", 0.2998, 0.0721, 0.8655], ["O", 0.5476, 0.9717, 0.4581], ["O", 0.1113, 0.7535, 0.8719], ["O", 0.2227, 0.2396, 0.9119], ["O", 0.5658, 0.0932, 0.6753], ["Si", 0.4921, 0.3753, 0.7037], ["Ge", 0.5733, 0.0301, 0.7219], ["O", 0.8627, 0.906, 0.9734], ["Ge", 0.1885, 0.5806, 0.654], ["O", 0.1181, 0.869, 0.7365], ["O", 0.9602, 0.28, 0.5965], ["O", 0.9731, 0.9361, 0.9067], ["O", 0.609, 0.0592, 0.9705], ["O", 0.8637, 0.5165, 0.6996], ["Si", 0.3954, 0.9713, 0.6092], ["O", 0.3045, 0.6067, 0.8599], ["Ge", 0.0057, 0.8701, 0.702], ["Ge", 0.9189, 0.3475, 0.5531], ["Si", 0.6934, 0.2035, 0.5202], ["O", 0.2265, 0.835, 0.4569], ["Ge", 0.9339, 0.3143, 0.7716], ["O", 0.1518, 0.1384, 0.9816], ["O", 0.659, 0.2428, 0.6175], ["O", 0.0472, 0.6319, 0.6409], ["O", 0.181, 0.7368, 0.5905], ["O", 0.9152, 0.1686, 0.7508], ["O", 0.4851, 0.9864, 0.9016], ["O", 0.8193, 0.3279, 0.8074], ["O", 0.1876, 0.2408, 0.572], ["O", 0.4056, 0.2726, 0.7185], ["O", 0.3596, 0.8493, 0.8603], ["O", 0.692, 0.2115, 0.473], ["Ge", 0.5322, 0.9949, 0.5402], ["Ge", 0.2052, 0.5398, 0.746], ["Ge", 0.0989, 0.7718, 0.7754], ["O", 0.7272, 0.8327, 0.7746], ["Si", 0.844, 0.639, 0.7217], ["Si", 0.642, 0.7773, 0.7414], ["O", 0.2557, 0.2915, 0.8385], ["O", 0.6857, 0.6255, 0.9028], ["O", 0.6662, 0.0608, 0.5249], ["O", 0.0753, 0.5864, 0.437], ["O", 0.0369, 0.3578, 0.5208], ["Ge", 0.3567, 0.5725, 0.9063], ["O", 0.3264, 0.6309, 0.7436], ["O", 0.8925, 0.2743, 0.8846], ["O", 0.5984, 0.6106, 0.9804], ["O", 0.0157, 0.0488, 0.5647], ["Ge", 0.8828, 0.278, 0.9347], ["O", 0.8483, 0.5097, 0.8641], ["O", 0.5591, 0.2936, 0.9498], ["Ge", 0.8026, 0.3641, 0.8557], ["O", 0.5124, 0.4116, 0.4535], ["O", 0.6269, 0.4663, 0.5848], ["O", 0.5994, 0.6161, 0.4415], ["O", 0.8223, 0.7752, 0.4612], ["O", 0.7752, 0.3795, 0.9477], ["O", 0.4792, 0.4794, 0.9038], ["Ge", 0.3354, 0.3759, 0.6311], ["Si", 0.2538, 0.2085, 0.9563], ["O", 0.518, 0.0184, 0.5901], ["O", 0.2557, 0.4692, 0.531], ["O", 0.8544, 0.4826, 0.5646], ["O", 0.2051, 0.0328, 0.495], ["O", 0.4998, 0.4794, 0.735], ["O", 0.0117, 0.9256, 0.4588], ["Si", 0.3465, 0.9587, 0.8899], ["O", 0.2603, 0.1878, 0.7715], ["Si", 0.2984, 0.7623, 0.5669], ["O", 0.0766, 0.7731, 0.9585], ["Ge", 0.2294, 0.1351, 0.6575], ["Ge", 0.584, 0.516, 0.4819], ["O", 0.8082, 0.1737, 0.681], ["O", 0.5848, 0.2715, 0.5399], ["O", 0.9699, 0.8156, 0.7989], ["Si", 0.1424, 0.9111, 0.483], ["O", 0.8448, 0.6189, 0.7687], ["Ge", 0.8333, 0.7457, 0.7976], ["O", 0.0875, 0.1139, 0.6393], ["O", 0.7068, 0.0762, 0.7414], ["O", 0.5524, 0.8414, 0.5381], ["Si", 0.8654, 0.9858, 0.9322], ["Si", 0.8349, 0.0979, 0.7212], ["O", 0.4506, 0.0682, 0.7491], ["Ge", 0.2505, 0.7484, 0.8504], ["O", 0.8982, 0.9768, 0.7074], ["O", 0.2516, 0.9192, 0.9218], ["O", 0.6303, 0.1219, 0.4087], ["O", 0.8095, 0.0059, 0.4533], ["O", 0.3217, 0.0851, 0.6215], ["O", 0.4397, 0.2428, 0.881], ["O", 0.9048, 0.6937, 0.9095], ["O", 0.8631, 0.4015, 0.4317], ["O", 0.7857, 0.7256, 0.8442], ["O", 0.2454, 0.5432, 0.9382], ["O", 0.0888, 0.6194, 0.765], ["Ge", 0.3351, 0.5753, 0.5047], ["O", 0.3564, 0.1055, 0.957], ["O", 0.3654, 0.1274, 0.4456], ["Si", 0.8099, 0.6371, 0.8799], ["O", 0.1599, 0.5029, 0.6981], ["O", 0.235, 0.4157, 0.7727], ["O", 0.6557, 0.3413, 0.8692], ["O", 0.005, 0.3186, 0.9612], ["O", 0.2671, 0.2522, 0.496], ["O", 0.3324, 0.5792, 0.4542], ["O", 0.2422, 0.2868, 0.6573], ["O", 0.2628, 0.0888, 0.7035], ["O", 0.4175, 0.3211, 0.5927], ["O", 0.6238, 0.3268, 0.6955], ["Ge", 0.5672, 0.7348, 0.5752], ["Ge", 0.1875, 0.3315, 0.5303], ["Si", 0.2002, 0.2948, 0.7957], ["O", 0.4194, 0.0774, 0.5195], ["O", 0.0953, 0.8625, 0.5247], ["Si", 0.7207, 0.5245, 0.5547], ["O", 0.6062, 0.8223, 0.9545], ["O", 0.8692, 0.122, 0.947], ["O", 0.4375, 0.6967, 0.923], ["O", 0.2256, 0.7832, 0.8024], ["Ge", 0.5396, 0.338, 0.902], ["O", 0.8188, 0.2444, 0.5355], ["Ge", 0.0642, 0.167, 0.5926], ["O", 0.3157, 0.3158, 0.9787], ["O", 0.5765, 0.8798, 0.7174], ["O", 0.4941, 0.6665, 0.6898], ["Si", 0.9876, 0.9154, 0.5506]]}, "definitions": "The barrier for holes is the channel's valence edge less the insulator's, and that for electrons is the insulator's conduction edge less the channel's. By our own rule, the glass's valence edge passes over one filled level for every 20 anions, which in oxides usually puts it 0.2 to 0.7 eV under the highest, and with nitrogen can put it further. Its conduction edge passes over up to as many empty levels that are spread over fewer than ten atoms.", "run_times": ["r²SCAN and HSE06 on the channel's crystal in our DFT code (8 atoms): 85 s on 16 vCPUs (Intel Xeon).", "melt, quench and vibrations of the glass with PET-MAD, 6 runs (114 atoms): 2,387 to 2,602 s each on 4 vCPUs (AMD EPYC).", "r²SCAN relaxation of the glass in our DFT code, 6 runs (114 atoms): 89 to 183 s each on 16 vCPUs (AMD EPYC).", "levels of the glass in our DFT code, once with HSE06 and twice with dielectric-dependent PBE0, 6 runs (114 atoms): 333 to 648 s each on 16 vCPUs (AMD EPYC, Intel Xeon).", "melt and quench of the insulator on the channel with PET-MAD, 10 runs (250 atoms): 552 to 1,402 s each on 16 vCPUs (AMD EPYC, Intel Xeon).", "r²SCAN relaxation of the stack in our DFT code, 10 runs (250 atoms): 183 to 665 s each on 16 vCPUs (AMD EPYC, Intel Xeon)."]}